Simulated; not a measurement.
{"formula": "MoS2", "space_group": "P6_3/mmc", "property": "point defect", "of": {"defect": "Au on Mo's site"}, "method": {"name": "HSE06 supercell at one k-point, with the atoms relaxed from where r²SCAN+rVV10 left them after a search in PBEsol, and corrected for its size, with r²SCAN+rVV10's changes of energy in a larger supercell of 114 atoms", "program": "VASP 6.6.1, with our DFT code for the band gap and the permittivities, and pydefect 0.10.1 for the correction", "known_error": "Twelve levels of V to Ni in five semiconductors, none an oxide or halide, lay 0.2 eV too near the valence band on average and up to 0.75; those tests had no larger supercell, no relaxation in the hybrid and no 4d or 5d guest. This method failed a later check on impurities of many sorts, though it would have passed without the cases in Ge. It missed 11 of 52 measured levels, and we allowed at most a fifth. With each missed one put at a band edge, it was off by 17% of the gap on average, and a guess of mid-gap by 24%. That leaves out 54 more, which it hadn't settled or hadn't been run for. Of the 33 in hosts other than Ge it missed 2, and was off by 9%, against that guess's 24%."}, "notes": ["Charges from +1 to −3 were calculated, in a supercell of 54 atoms whose images lie 9.5 Å apart. There, at one mean-value k-point, away from Γ, VASP relaxed 22 defect structures with PBEsol, and then, with r²SCAN+rVV10, the best at each charge that the defect held. A relaxation stops, often at its first step in the second functional, once it is predicted to gain under 4 meV more in the first or 8 meV in the second, and that gain is counted. One that runs out of steps may have up to 50 meV left. The size correction (after Kumagai and Oba) uses a static permittivity of 5.8 to 14.8 by axis.", "Each charge's spin was chosen at a k-point that splits degenerate levels, and in PBEsol unless another came close there, so a higher one may be the true one. Only the nearest neighbours are listed, so longer bonds may be left out.", "Spin–orbit coupling is left out, though it is strong in the 5d shell of Au, so any level or spin that involves that shell is less sure."], "caution": "Some of these results are doubtful; see the notes after them.", "structure": {"cell": {"a": 3.173, "c": 12.435}, "sites": [["Mo", "2c", "1/3", "2/3", 0.25], ["S", "4f", "1/3", "2/3", 0.6249]], "relaxed_in": "r²SCAN+rVV10", "starting_structure": "a measured one from the Crystallography Open Database"}, "values": {"host_band_gap_eV": 1.45, "stable_charges": [1, 0, -1, -2], "transition_levels": [{"charges": "+1/0", "above_valence_band_eV": 0.0, "below_conduction_band_eV": 1.45}, {"charges": "0/-1", "above_valence_band_eV": 0.71, "below_conduction_band_eV": 0.74}, {"charges": "-1/-2", "above_valence_band_eV": 1.35, "below_conduction_band_eV": 0.1}], "capture_of_a_carrier": {"charge_before": 0, "captures": "electron", "zero_phonon_line_eV": 0.74, "relaxation_energy_eV": 0.08, "mean_phonon_energy_meV": 29, "huang_rhys_factor": 2.8, "classical_barrier_to_nonradiative_capture_eV": 1.34, "emission_peak_if_radiative_eV": 0.66, "emission_width_at_300_K_eV": 0.16}}, "ground_state": {"method": "r²SCAN+rVV10", "program": "our DFT code", "energy_above_hull_meV_per_atom": 0, "magnetic_order": "none"}, "notes_on_the_results": {"notes": ["VASP then relaxed the perfect cell and five of the defect's structures in HSE06, on the same lattice but without dispersion forces. The perfect cell's atoms moved by up to 0.02 Å, which gained 0.19 eV, and the defect's structures were given the same moves beforehand. The valence-band top is the perfect cell's highest level, moved by r²SCAN's step from its k-point to the true top. The gap of 1.45 eV is HSE06's by our DFT code on r²SCAN's structure, less the 0.02 eV by which relaxing narrowed it at the cell's k-point.", "With r²SCAN+rVV10, VASP also relaxed the states that are stable or nearly so in a larger supercell, of 114 atoms whose images lie 13.8 Å apart, and corrected them likewise. That changed their energies by +0.21 eV at +1, +0.21 eV at 0, +0.15 eV at −1, +0.09 eV at −2 and +0.27 eV at −3. HSE06 wasn't run in that cell, and its energies at those charges are given the same changes.", "As the Fermi level rises through the gap, the defect's charge goes from +1 to 0, then −1, then −2. (+1/0) lies 0.00 eV above the valence-band top and 1.45 eV below the conduction-band bottom. (0/−1) lies 0.71 eV above the valence-band top and 0.74 eV below the conduction-band bottom. (−1/−2) lies 1.35 eV above the valence-band top and 0.10 eV below the conduction-band bottom.", "Counting from the valence-band top, the study from r²SCAN+rVV10's energies, in HSE06's gap of 1.47 eV on r²SCAN's structure, has (+1/0) at 0.14 eV; (0/−1) at 0.72 eV; (−1/−2) at 1.25 eV.", "At a charge of −1, it has 4 S at 2.35 Å and 2 Mo at 2.80 to 2.83 Å, where Mo had 6 S at 2.39 Å (of which 2 S are now 2.91 Å away), and lies 0.6 Å off the site. At a charge of −2, with one unpaired electron and 53% of the atoms' spin on two Mo, it has 4 S at 2.34 Å and 2 Mo at 2.81 Å, where Mo had 6 S at 2.39 Å (of which 2 S are now 2.92 Å away), and lies 0.6 Å off the site. At a charge of 0, with one unpaired electron and 62% of the atoms' spin on two Mo, it has 4 S at 2.34 to 2.37 Å and 2 Mo at 2.83 Å, where Mo had 6 S at 2.39 Å (of which 2 S are now 2.90 Å away), and lies 0.5 Å off the site. At a charge of +1, it has 5 S at 2.35 to 2.86 Å and 1 Mo at 2.84 Å, where Mo had 6 S at 2.39 Å (of which 1 S is now 2.92 Å away), and lies 0.5 Å off the site.", "The defect's own relaxation in HSE06 gained 0.02 eV at +1, 0.01 eV at 0, 0.01 eV at −1, 0.01 eV at −2 and 0.01 eV at −3.", "At a charge of 0 the defect can capture an electron from the conduction-band bottom, which frees 0.74 eV. The atoms then move, by 1.6 amu^½ Å in mass-weighted distance, and give 0.08 eV to phonons, so the emission peaks at 0.66 eV. By the forces that set off that motion, the phonons' mean energy is 29 meV, and so the Huang–Rhys factor is 2.8. That makes the band 0.12 eV wide at half its height in the cold, and 0.16 eV at 300 K. The two states' parabolas cross 1.3 eV up, which is the classical barrier to capture without light. Any error in HSE06's gap passes into these energies. Stiff modes rule the phonons' mean energy, so the Huang–Rhys factor is a lower bound. This isn't the light of a transition within Au's own d or f shells, which wasn't calculated. In our one test, HSE06 put the emission of C in GaN 0.6 eV too low.", "Where Au has a partly filled d or f shell, its levels are less sure, since its starting structures and spins come from semilocal functionals, and a hybrid too can misplace such a shell. That near the conduction-band bottom, and at so high a charge, (−1/−2) may not lie in the gap at all, given the error of the correction for the cell's size. Not every starting structure settled in the search for a distortion that traps a hole at a charge of −3, so a lower state at a charge of −2 may have been missed.", "In r²SCAN another spin lay about as low at a charge of −1. The hybrid may not have been run with that spin, so such a charge may be more stable than it seems here.", "The level (+1/0) lies so near the valence-band top that the charge +1 may not be stable.", "The functionals r²SCAN+rVV10 and HSE06 agree that this defect can turn positive (a donor level) or negative (an acceptor level), and that it is stable at a charge of +1, 0, −1 and −2. A level counts here however deep it is, and needn't dope the crystal. Of the levels that can be compared, (+1/0) differs most: r²SCAN+rVV10 and HSE06 put it 10% and 0% of the way up their gaps, and differ by 10% of the gap. These results aren't independent: the hybrid starts from r²SCAN+rVV10's structures and spins and tries no other charge, and r²SCAN+rVV10 takes HSE06's band edges. The defect wasn't calculated in DD-RSH-CAM.", "Across a series of dopants on Mo's site in this crystal, r²SCAN+rVV10, HSE06 and DD-RSH-CAM agree on the trend of the levels that all three give as values. Among 20 dopants, 224 pairs of those levels have the same charges and lie at least 5% of the gap apart in some functional, and all three put 224 of these pairs in the same order. That leaves out any level that one of them doesn't settle, on which they may agree less. On whether a dopant can turn positive, negative, both or neither anywhere in the gap, they agree for 19 of the 20 whose stable charges all three give.", "The remaining notes are on the crystal's structure and ground state.", "At its size, the gap in r²SCAN+rVV10 is typically 20 to 40% too narrow, by our tests, and can be under half the real one."]}, "run_times": {"this_property": ["Our DFT code, r²SCAN single point, 2 runs (6 atoms): 4 s (98 k-points) and 9 s (432 k-points) on 4 vCPUs (Intel Xeon).", "Our DFT code, r²SCAN single point with band energies, 4 runs (6 atoms): from 7 s (98 k-points, bands at 8 k-points) to 11 s (98 k-points, bands at 79 k-points) on 4 vCPUs (Intel Xeon), summing to 34 s.", "Our DFT code, HSE06 single point with band energies (6 atoms, 243 k-points, bands at 4 k-points): 47 s on 16 vCPUs (Intel Xeon).", "Our DFT code, r²SCAN DFPT Γ-point phonons, permittivity and Born charges with their ground state (6 atoms, 243 k-points, further k-points of its own for the field's response): 12 s on 16 vCPUs (Intel Xeon).", "pydefect, finite-size charge corrections, 33 runs: 2 to 3 s each on 4 vCPUs, summing to 71 s.", "Its runs, timed or not, include those on the perfect crystal, and the semilocal search for the defect's structures."]}}